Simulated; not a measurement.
{"material": "amorphous Si₀.₇Y₀.₃O₁.₁₃N₀.₄₈ on GaN", "family": "amorphous insulators on GaN and silicon carbide", "design": {"channel": "GaN", "host": "Si", "guest": "Y", "share": 0.3, "nitrogen": 0.3}, "what": "one cell of amorphous Si₀.₇Y₀.₃O₁.₁₃N₀.₄₈", "formula": "Y13N21O50Si31", "method": "Quenched from the melt with the learned potential PET-MAD, which also gave the vibrations, and relaxed with its cell in r²SCAN (our DFT code). The gap with vibrations is from one snapshot, so its difference from the gap at rest is noisy. A gap is at Γ. It passes over one filled level for every 20 anions, and up to as many empty ones that are spread over fewer than ten atoms. The optical permittivity is from r²SCAN in VASP.", "check_against_measurements": {"summary": "Barriers for holes were compared with 18 photoemission values from three groups, mostly of simple oxides on GaN. A change of insulator within one group's values was 0.63 eV off, against 1.03 eV for predicting no change, but among the metal oxides alone it was hardly better than predicting no change. Barriers for electrons failed the same check (1.6 eV off, no better than no change), and oxynitrides, the interface's own dipole and the other properties are unchecked.", "properties": {"barrier for holes": {"bar": "missed, with an error in a change of 0.63 eV, where 0.5 was allowed and predicting no change gives 1.03", "least_change_taken_as_resolved": "0.65 eV"}}, "failed": {"barrier for electrons": "an error in a change of 1.63 eV, against a bar of 0.50 and 1.60 for predicting no change"}}, "known_limit": "Against 12 measured cases on GaN and SiC, ten of this method's conduction edges were within about 0.8 eV, as often high as low. MgO's was about 3 eV too low, and that of an oxide of Al and Ti 1.5 eV too high. So a change in the barrier for electrons between insulators was no better than predicting none.", "caveats": ["By our own rule, a cell is partly crystallised if its cations' strongest Bragg peak is over half a perfect crystal's. Glassy ones have 0.15 to 0.4 of it, and some lie between.", "The hybrid's gaps of these glasses can miss those of real films by about 2 eV either way. Silica's is 9.9 eV against a measured 8.9 (Afanas'ev and Stesmans, 2000), and MgO's barriers on GaN are 2.3 eV for holes and 0.1 for electrons, against a measured 1.2 and 2.8 (Supardan and colleagues, 2019)."], "quench_ps": 14.1, "partly_crystallised": false, "density_g_cm3": 3.45, "optical_permittivity_zz": 3.208, "gap_ev": {"r2scan": 4.137, "hse06": 5.037, "dielectric_dependent_pbe0": 6.312, "dielectric_dependent_pbe0_with_vibrations": 6.344}, "cations": {"Si": {"anions_around": 4.032, "median_bond_angstrom": 1.662}, "Y": {"anions_around": 6.923, "median_bond_angstrom": 2.396}}, "largest_force_left_ev_angstrom": 0.04, "structure_from_learned_potential": {"lattice_angstrom": [[11.446, 0.0, 0.0], [0.0, 11.446, 0.0], [0.0, 0.0, 11.446]], "sites_fractional": [["Si", 0.7613, 0.292, 0.152], ["O", 0.394, 0.0801, 0.7904], ["O", 0.5595, 0.606, 0.6074], ["O", 0.2262, 0.1148, 0.2209], ["N", 0.3202, 0.578, 0.6156], ["O", 0.1856, 0.4776, 0.7945], ["Si", 0.1776, 0.1034, 0.3534], ["Si", 0.8095, 0.0859, 0.5676], ["N", 0.4638, 0.2186, 0.9636], ["Y", 0.3654, 0.5863, 0.2295], ["N", 0.0798, 0.0983, 0.0328], ["O", 0.2259, 0.672, 0.1628], ["Y", 0.3562, 0.378, 0.8781], ["Y", 0.3185, 0.8002, 0.0396], ["O", 0.241, 0.2152, 0.8951], ["O", 0.0225, 0.3944, 0.3871], ["O", 0.4594, 0.6497, 0.0638], ["Y", 0.9895, 0.8744, 0.0269], ["O", 0.6772, 0.1949, 0.2061], ["O", 0.568, 0.5693, 0.3767], ["Si", 0.4931, 0.8596, 0.3258], ["Si", 0.1375, 0.4623, 0.9342], ["N", 0.7069, 0.6154, 0.1863], ["O", 0.2499, 0.6479, 0.4006], ["Si", 0.3952, 0.9807, 0.6906], ["Si", 0.1645, 0.8942, 0.7972], ["O", 0.8727, 0.2283, 0.0764], ["N", 0.9004, 0.854, 0.3848], ["O", 0.8873, 0.6829, 0.8134], ["N", 0.6684, 0.6167, 0.9476], ["O", 0.2752, 0.0197, 0.4178], ["N", 0.7119, 0.0206, 0.4838], ["O", 0.8358, 0.3619, 0.254], ["O", 0.7774, 0.3805, 0.7478], ["Si", 0.7977, 0.367, 0.6091], ["Si", 0.1808, 0.569, 0.6846], ["O", 0.4307, 0.0619, 0.5682], ["N", 0.3208, 0.4326, 0.3854], ["O", 0.3316, 0.3043, 0.5858], ["Si", 0.3078, 0.2993, 0.4474], ["Si", 0.7301, 0.5355, 0.0662], ["O", 0.6097, 0.1838, 0.7314], ["Y", 0.6239, 0.7873, 0.095], ["N", 0.0092, 0.8929, 0.7705], ["N", 0.2713, 0.8987, 0.6949], ["N", 0.9579, 0.0326, 0.5676], ["Si", 0.1146, 0.1434, 0.8918], ["Si", 0.9724, 0.141, 0.1306], ["O", 0.6332, 0.9976, 0.8741], ["O", 0.1148, 0.8537, 0.4658], ["Si", 0.4539, 0.5556, 0.6952], ["Si", 0.6706, 0.6629, 0.318], ["Si", 0.3606, 0.1231, 0.9217], ["Y", 0.2767, 0.7905, 0.5412], ["O", 0.6842, 0.788, 0.7883], ["Si", 0.5121, 0.5923, 0.942], ["N", 0.9843, 0.6267, 0.4199], ["O", 0.8689, 0.5397, 0.0221], ["Si", 0.9779, 0.3677, 0.2575], ["Si", 0.0026, 0.9427, 0.4534], ["Si", 0.7001, 0.0998, 0.8046], ["O", 0.4535, 0.8244, 0.4604], ["Si", 0.0028, 0.4975, 0.4805], ["O", 0.9994, 0.1439, 0.8021], ["O", 0.6425, 0.9678, 0.1291], ["O", 0.1364, 0.4957, 0.5527], ["O", 0.4898, 0.4136, 0.7186], ["N", 0.4931, 0.0085, 0.319], ["O", 0.6795, 0.4213, 0.5371], ["N", 0.6341, 0.8076, 0.3116], ["N", 0.8039, 0.0459, 0.7157], ["O", 0.7506, 0.1903, 0.8999], ["N", 0.7151, 0.3873, 0.0488], ["N", 0.5115, 0.8926, 0.6975], ["O", 0.0239, 0.476, 0.1752], ["O", 0.5023, 0.4537, 0.9713], ["Si", 0.6412, 0.5564, 0.5021], ["N", 0.4324, 0.6169, 0.823], ["Y", 0.5198, 0.1023, 0.1318], ["Y", 0.7471, 0.985, 0.2906], ["Y", 0.6375, 0.8517, 0.5547], ["O", 0.0262, 0.2372, 0.2244], ["O", 0.072, 0.5803, 0.97], ["Y", 0.8745, 0.3378, 0.909], ["Y", 0.514, 0.2582, 0.5928], ["O", 0.4172, 0.7938, 0.2253], ["O", 0.2514, 0.447, 0.0119], ["O", 0.1748, 0.0272, 0.8427], ["O", 0.4196, 0.2114, 0.4042], ["O", 0.9084, 0.4499, 0.5751], ["O", 0.1689, 0.8175, 0.9177], ["O", 0.8873, 0.7625, 0.6035], ["O", 0.0523, 0.0414, 0.3592], ["Si", 0.9893, 0.5816, 0.0848], ["Si", 0.952, 0.0245, 0.719], ["O", 0.1558, 0.9038, 0.1446], ["N", 0.7442, 0.6574, 0.4553], ["Y", 0.1007, 0.7422, 0.2941], ["N", 0.3314, 0.0238, 0.0312], ["Si", 0.9735, 0.7504, 0.7178], ["O", 0.0569, 0.3464, 0.9269], ["Si", 0.8837, 0.7252, 0.4628], ["Si", 0.7667, 0.718, 0.8822], ["Y", 0.6093, 0.3227, 0.8827], ["Si", 0.2042, 0.034, 0.1064], ["N", 0.1042, 0.6889, 0.6912], ["O", 0.8042, 0.8053, 0.9886], ["O", 0.9105, 0.0186, 0.1639], ["O", 0.1891, 0.229, 0.4153], ["Si", 0.5736, 0.8761, 0.8276], ["O", 0.5035, 0.8326, 0.9422], ["O", 0.8067, 0.2337, 0.5615], ["Si", 0.4109, 0.0662, 0.424], ["Si", 0.2687, 0.5297, 0.479], ["O", 0.9847, 0.7115, 0.1373]]}, "structure_after_r2scan": {"lattice_angstrom": [[11.64, -0.138, 0.324], [-0.138, 11.347, 0.2], [0.324, 0.2, 11.387]], "sites_fractional": [["Si", 0.7725, 0.2915, 0.1465], ["O", 0.401, 0.0893, 0.7728], ["O", 0.5641, 0.606, 0.6299], ["O", 0.2369, 0.1145, 0.2061], ["N", 0.319, 0.5772, 0.6205], ["O", 0.1768, 0.4722, 0.7931], ["Si", 0.1866, 0.106, 0.342], ["Si", 0.8116, 0.088, 0.5659], ["N", 0.4681, 0.2219, 0.9546], ["Y", 0.388, 0.5976, 0.2453], ["N", 0.088, 0.0944, 0.0276], ["O", 0.2456, 0.6701, 0.1697], ["Y", 0.3596, 0.3898, 0.9097], ["Y", 0.3167, 0.7953, 0.0312], ["O", 0.2552, 0.2171, 0.8899], ["O", 0.02, 0.3878, 0.3907], ["O", 0.4537, 0.6501, 0.0657], ["Y", 0.9907, 0.8753, 0.0268], ["O", 0.6838, 0.1901, 0.1964], ["O", 0.5593, 0.5749, 0.408], ["Si", 0.4956, 0.8673, 0.3272], ["Si", 0.1204, 0.4351, 0.9253], ["N", 0.6528, 0.6045, 0.1974], ["O", 0.2562, 0.6555, 0.4056], ["Si", 0.4002, 0.9722, 0.6893], ["Si", 0.1609, 0.9066, 0.7946], ["O", 0.8851, 0.2284, 0.0703], ["N", 0.9016, 0.8559, 0.3815], ["O", 0.8868, 0.6848, 0.8182], ["N", 0.668, 0.6223, 0.9537], ["O", 0.2793, 0.0251, 0.412], ["N", 0.7179, 0.0219, 0.484], ["O", 0.8389, 0.3487, 0.2564], ["O", 0.779, 0.3771, 0.7499], ["Si", 0.7981, 0.3664, 0.6087], ["Si", 0.1764, 0.5673, 0.6833], ["O", 0.4306, 0.0515, 0.5616], ["N", 0.3281, 0.4406, 0.3881], ["O", 0.3059, 0.2992, 0.5867], ["Si", 0.3081, 0.3027, 0.4457], ["Si", 0.7163, 0.5387, 0.0786], ["O", 0.6194, 0.1958, 0.729], ["Y", 0.6142, 0.7877, 0.0988], ["N", 0.0109, 0.8942, 0.7629], ["N", 0.277, 0.8924, 0.7009], ["N", 0.9546, 0.0319, 0.5625], ["Si", 0.1174, 0.1576, 0.8837], ["Si", 0.9812, 0.1404, 0.127], ["O", 0.6196, 0.0034, 0.8751], ["O", 0.1094, 0.8559, 0.4616], ["Si", 0.4444, 0.5539, 0.7035], ["Si", 0.6585, 0.6636, 0.3293], ["Si", 0.3673, 0.1267, 0.9115], ["Y", 0.2629, 0.8013, 0.5373], ["O", 0.6916, 0.7975, 0.7921], ["Si", 0.5142, 0.5959, 0.9481], ["N", 0.9865, 0.6261, 0.4131], ["O", 0.8464, 0.5879, 0.0861], ["Si", 0.9785, 0.3609, 0.2621], ["Si", 0.001, 0.9444, 0.4462], ["Si", 0.6964, 0.1059, 0.8049], ["O", 0.445, 0.829, 0.4609], ["Si", 0.0065, 0.4966, 0.4783], ["O", 0.9909, 0.1389, 0.8041], ["O", 0.6495, 0.9664, 0.1257], ["O", 0.1364, 0.4976, 0.5509], ["O", 0.47, 0.4091, 0.7268], ["N", 0.4997, 0.0174, 0.314], ["O", 0.6848, 0.4247, 0.5479], ["N", 0.6334, 0.812, 0.3225], ["N", 0.803, 0.0512, 0.7185], ["O", 0.7384, 0.1876, 0.9096], ["N", 0.732, 0.3924, 0.0443], ["N", 0.5172, 0.892, 0.6987], ["O", 0.0222, 0.4741, 0.1789], ["O", 0.5111, 0.4554, 0.9893], ["Si", 0.6429, 0.558, 0.5196], ["N", 0.4256, 0.6057, 0.8371], ["Y", 0.5342, 0.1001, 0.117], ["Y", 0.7477, 0.9923, 0.2866], ["Y", 0.6379, 0.8512, 0.5463], ["O", 0.03, 0.2355, 0.2197], ["O", 0.0072, 0.5104, 0.9555], ["Y", 0.8825, 0.3105, 0.8889], ["Y", 0.4727, 0.2377, 0.628], ["O", 0.4332, 0.804, 0.2208], ["O", 0.2161, 0.442, 0.016], ["O", 0.1722, 0.0463, 0.8156], ["O", 0.4234, 0.2187, 0.4124], ["O", 0.9113, 0.4525, 0.5802], ["O", 0.1609, 0.8318, 0.9193], ["O", 0.8931, 0.7541, 0.6019], ["O", 0.0611, 0.0451, 0.3516], ["Si", 0.9799, 0.5716, 0.085], ["Si", 0.9488, 0.0261, 0.716], ["O", 0.1594, 0.901, 0.1471], ["N", 0.745, 0.6581, 0.4562], ["Y", 0.1124, 0.7394, 0.2839], ["N", 0.3315, 0.0159, 0.0128], ["Si", 0.9753, 0.75, 0.7145], ["O", 0.0685, 0.3019, 0.9039], ["Si", 0.8867, 0.7234, 0.4598], ["Si", 0.769, 0.727, 0.8872], ["Y", 0.6167, 0.3366, 0.8803], ["Si", 0.2085, 0.0311, 0.097], ["N", 0.1034, 0.6876, 0.6896], ["O", 0.8065, 0.8136, 0.9901], ["O", 0.9132, 0.0185, 0.1645], ["O", 0.1983, 0.2345, 0.395], ["Si", 0.577, 0.8769, 0.8263], ["O", 0.5042, 0.825, 0.9417], ["O", 0.817, 0.2369, 0.5582], ["Si", 0.4141, 0.0721, 0.4187], ["Si", 0.2736, 0.5336, 0.4828], ["O", 0.0266, 0.7024, 0.1091]]}, "run_times": ["r²SCAN and HSE06 on the channel's crystal in our DFT code (4 atoms): 11 s on 16 vCPUs (Intel Xeon).", "melt, quench and vibrations of the glass with PET-MAD, 6 runs (115 atoms): 2,592 to 3,062 s each on 4 vCPUs (AMD EPYC).", "r²SCAN relaxation of the glass in our DFT code, 6 runs (115 atoms): 196 to 542 s each on 16 vCPUs (Intel Xeon).", "levels of the glass in our DFT code, once with HSE06 and twice with dielectric-dependent PBE0, 6 runs (115 atoms): 278 to 469 s each on 16 vCPUs (Intel Xeon).", "melt and quench of the insulator on the channel with PET-MAD, 10 runs (298 atoms): 813 to 1,959 s each on 16 vCPUs (AMD EPYC, Intel Xeon).", "r²SCAN relaxation of the stack in our DFT code, 10 runs (388 atoms): 328 to 979 s each on 16 vCPUs (Intel Xeon)."]}